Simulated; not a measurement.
{"formula": "Ag2Bi2O2SeS", "space_group": "P4mm", "property": "large polarons", "method": {"name": "r²SCAN, by Fröhlich's model and Feynman's solution of it, from the band masses, the Born charges and the vibrations at Γ", "program": "dft", "known_error": "In our tests on six simple semiconductors and halides, the electrons' coupling lay within 20% of the value that follows from measurements in five (listed by Devreese, arXiv:cond-mat/0004497) and was half of it in CuCl (whose measured phonon we took from memory), and holes, edges of d or f bands and compounds of Pb, Bi or Po weren't tested."}, "notes": ["Spin–orbit coupling is left out. Where an edge is made of the levels of Bi or Se, other than s levels, it can change that carrier's mass severalfold, and the other values change with the mass.", "Masses are in electron masses, at the polar phonons' energy from each band edge, and α is the Fröhlich coupling. The model leaves out short-range forces, which can trap a carrier whatever its α.", "Here k is in the reciprocal vectors of the cell that is given.", "The remaining notes are on the crystal's structure and ground state.", "The ground state's two gaps alone don't show whether spin–orbit coupling has inverted the bands.", "r²SCAN puts Cu's and Ag's filled d levels too high, so such a compound's gap is typically 0.6 to 1.1 eV too narrow, and can close.", "With spin–orbit coupling a gap in r²SCAN is usually too narrow, unless the bands are inverted, so it needn't be nearer the real one than the gap without."], "caution": "Some of these results are doubtful; see the notes after them.", "values": {"electron_frohlich_coupling": 1.11, "electron_polaron_binding_meV": 31, "electron_polaron_mass_m_e": 0.29, "hole_frohlich_coupling": 1.82, "hole_polaron_binding_meV": 52, "hole_polaron_mass_m_e": 0.81, "mean_longitudinal_polar_phonon_meV": 28}, "structure": {"cell": {"a": 3.967, "c": 9.389}, "sites": [["Ag", "2c", 0.5, 0, 0], ["Bi", "1a", 0, 0, 0.356], ["Bi", "1b", 0.5, 0.5, 0.6194], ["O", "2c", 0.5, 0, 0.4865], ["Se", "1a", 0, 0, 0.7914], ["S", "1b", 0.5, 0.5, 0.1914]], "relaxed_in": "r²SCAN", "starting_structure": "a calculated one from the Open Quantum Materials Database"}, "ground_state": {"method": "r²SCAN", "program": "dft", "energy_above_hull_meV_per_atom": 6, "magnetic_order": "none"}, "notes_on_the_results": {"notes": ["ε∞ is 10.36 and ε₀ is too large to be sure of, and 1/ε∞ − 1/ε₀, as a mean over directions, is 0.0960. The longitudinal polar modes that screen most lie between 12 and 57 meV. One mean stands for them only roughly.", "Electrons, at Z: the conductivity mass is 0.23, and α uses ⟨√m⟩² = 0.24. Summed over the polar modes, α is 1.11, and with a mean phonon of 28 meV the length √(ħ/2mω) is 24.1 Å. The polaron is bound by 30.9 meV, and its mass is 0.29.", "Holes, at a point near k = (0.19, 0.19, 0): the conductivity mass is 0.51, and α uses ⟨√m⟩² = 0.65. Summed over the polar modes, α is 1.82, and with a mean phonon of 28 meV the length √(ħ/2mω) is 14.5 Å. The polaron is bound by 51.7 meV, and its mass is 0.81. With the band's anisotropy, the coupling is taken to add to the polaron's mass as α = 2.32 would in a round band. By direction and band, the masses run from about 0.23 to 2.1 or more, so one mass stands for them only roughly. Another valley at a point near k = (0.35, 0, 0.5), 0.15 eV further from the gap, is left out.", "The lowest vibration at Γ, at 9 cm⁻¹, is too near zero to tell whether the crystal would distort.", "The stiffness against its softest strain is too small, or too uncertain, to tell whether the structure is mechanically stable.", "With so narrow a calculated gap, ε∞ and a light band's mass can be far off, and the polarons' values with them.", "Spin–orbit coupling may invert the bands, and these values, which leave it out, could then be far off."]}, "run_times": {"this_property": ["r²SCAN DFPT Γ-point phonons, permittivity and Born charges with their ground state (8 atoms, 144 k-points, further k-points of its own for the field's response): 77 s on 16 vCPUs (Intel Xeon).", "r²SCAN DFPT Γ-point phonons with their ground state (8 atoms, 588 k-points): 76 s on 16 vCPUs (Intel Xeon).", "r²SCAN single point with band energies, 5 runs (8 atoms, 144 k-points): from 12 s (bands at 9 k-points) to 33 s (bands at 91 k-points) on 4 vCPUs (Intel Xeon), summing to 96 s.", "Together these used 47 vCPU-minutes."]}}